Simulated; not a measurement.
{"material": "A free film of α-PbO₂-type (Pbcn) TiO2 with (110) faces, 4 layers of cations thick, at its crystal's own lattice, with 2 × (H2O taken up) on each face of the cell", "series": ["A free film of α-PbO₂-type (Pbcn) TiO2 with (110) faces, 4 layers of cations thick, at its crystal's own lattice, with both faces ended alike. What changes is the ending.", "A free film of a compound in the phase α-PbO₂-type (Pbcn) with (110) faces, 4 layers of cations thick, at its crystal's own lattice, with 2 × (H2O taken up) on each face of the cell. What changes is the compound.", "A free film of α-PbO₂-type (Pbcn) TiO2 with (110) faces, 4 layers of cations thick, at its crystal's own lattice, with n × (H2O taken up) on each face of the cell. What changes is the number n."], "method": "Plane-wave PAW DFT in VASP 6.6.1, with static nuclei and a 600 eV cutoff, on a neutral periodic film of Ti16O36H8 with 14 Å of vacuum and a dipole correction. It was cut from the crystal's r²SCAN+rVV10 structure (indexed on a cell of 4.535, 5.497 and 4.885 Å at 90.0°, 90.0° and 90.0°), with a face of 4.885 × 7.126 Å at 90.0°. Energies are on a 3×1 k-mesh that is shifted off Γ. Levels are on a 4×2 one with Γ, which can miss a band's edge, and so are HSE06's energies, as differences from r²SCAN+rVV10's. One-shot HSE06 is HSE06's energy and levels on r²SCAN+rVV10's orbitals, without self-consistency. There is no vibrational energy, substrate or electrode. The learned potential PET-MAD, with an electrostatic term of ours, relaxed 740 arrangements of a face on 2 cuts of the crystal, with the inside held, and then 64 whole films. With its steps, r²SCAN+rVV10 relaxed 3 structures, and this is the lowest that keeps the phase. The others ended +0.01 and +0.01 eV from it. No larger cell was searched, and no other phase unless the film fell into it. Every atom was free, with no symmetry. The other functionals' values are single points on that structure and on its crystal's. By our own marks, a film keeps its phase if at most a twentieth of its middle layers' bonds break, as few are new, and as vectors they lie within 0.35 Å of the crystal's on average. A bond that moves by over 1.2 Å counts as broken.", "known_errors": ["r²SCAN+rVV10's adsorption energies of water, with no vibrations, against 10 heats measured on oxides' powders: 39% off on average (our mark is 25%), and 10 are too large in size; the changes between them are 59% off (mark 50%), and 26 of 33 go the right way. This missed our marks.", "r²SCAN+rVV10's adsorption energies of water and ammonia, with no vibrations, against 6 from thermal desorption off single faces of TiO2 and MgO: 24% off on average (our mark is 25%), and 5 are too large in size; the changes between them are 40% off (mark 50%), and 6 of 6 go the right way. This met our marks.", "r²SCAN+rVV10's surface energies with water, against 7 measured on powders: 62% off on average (our mark is 25%), and 0 are too large in size; the changes between them are 92% off (mark 50%), and 13 of 17 go the right way. This missed our marks.", "The crystals' ionisation energies in HSE06, one-shot or self-consistent, against 9 from photoemission on oxides and GaN: 7% off on average (our mark is 10%), and 3 are too large in size; the changes between them are 71% off (mark 50%), and 24 of 27 go the right way. This missed our marks.", "A search with twice the effort, from another seed, found a lower form, by over 0.02 J/m², in 3 of 34 films with an ending or moved ions that keep their phase. The largest gain was 0.09 J/m², or 8% of their mean surface energy.", "The records give the forms so found, but a film with no such start may have missed as much.", "With hydrogen on the faces, the levels depend on which of several nearly tied arrangements is lowest. In 33 of our first 94 watered films with several forms, those within 0.1 eV of each other differed by over 0.5 eV in the vacuum's step, and by up to 1.9 eV, or 30% of an ionisation energy.", "In PBEsol, Quantum ESPRESSO's energies for each area differ from VASP's by 1.1% on average, in 82 of our bare films.", "On average over the 83 of our bare TiO2 films that had both, one-shot HSE06 differs from self-consistent HSE06 by 1.2% in the energy for each area, -0.04 eV (-0.4%) in the ionisation energy and +0.40 eV (+10.1%) in the gap.", "All these functionals put the anatase, brookite and α-PbO₂-type crystals under rutile, but calorimetry has the first two 27 and 7 meV per cation over it (Ranade et al., 2002), so comparisons of TiO2's phases are biased against rutile."], "thickness_at_the_crystal's_density_nm": 1.4, "r²SCAN+rVV10_phase": "Of the 60 bonds that its middle has as cut, it has broken 0, and it has made 0 new. As vectors they lie 0.01 Å from the crystal's. The coordination there is 5.6. So it keeps its phase.", "energies": {"about": "The film's energy over that of its crystal and the gases, for the area of its two faces, so it's their mean. The cell takes up 4 H2O, as free molecules at 0 K.", "surface_energy_J_per_m2": {"r²SCAN+rVV10": -0.064, "r²SCAN": -0.146, "PBEsol": -0.234, "LDA": -0.405, "one-shot HSE06": -0.108}, "the_compound's_usual_phase": "rutile (P4₂/mnm)", "the_film's_energy_over_that_phase's_crystal_and_the_gases_meV_per_cation": {"r²SCAN+rVV10": -43.9, "r²SCAN": -59.1, "PBEsol": -86.4, "LDA": -138.3, "one-shot HSE06": -38.0}, "its_own_crystal's_part_of_that_meV_per_cation": {"r²SCAN+rVV10": -26.6, "r²SCAN": -19.5, "PBEsol": -23.0, "LDA": -28.2, "one-shot HSE06": -8.7}, "coverage": "5.75 × (H2O taken up) per nm²", "energy_of_the_change_from_the_bare_film_eV": {"for": "each (H2O taken up)", "r²SCAN+rVV10": -1.582, "r²SCAN": -1.43, "PBEsol": -1.368, "LDA": -1.731, "one-shot HSE06": -1.205, "methods_agree_on_the_sign": "yes"}}, "r²SCAN+rVV10_stress": {"about": "The film's stress beyond its crystal's, as the mean of its two faces. It's positive where a face would shrink, and x is along the cell's first axis.", "surface_stress_N_per_m": {"xx": -0.24, "yy": -0.02, "xy": 0.0}}, "levels_eV": {"the_top's_vacuum_over_the_bottom's": {"r²SCAN+rVV10": -0.01, "r²SCAN": -0.01, "PBEsol": -0.01, "LDA": -0.01}, "about_the_edges": "Against the vacuum beside each face. The film's own edges are its last filled and first empty levels, wherever in the film they lie. The crystal's edges are those of the bulk, placed by the mean potential at the middle layers' cations, so they leave out surface states and confinement.", "the_film's_own_edges": {"r²SCAN+rVV10": {"top": {"ionisation_energy": 7.94, "electron_affinity": 4.7}, "bottom": {"ionisation_energy": 7.95, "electron_affinity": 4.71}, "gap": 3.24}, "one-shot HSE06": {"top": {"ionisation_energy": 8.64, "electron_affinity": 3.82}, "bottom": {"ionisation_energy": 8.65, "electron_affinity": 3.83}, "gap": 4.81}}, "the_crystal's_edges": {"r²SCAN+rVV10": {"top": {"ionisation_energy": 7.82, "electron_affinity": 4.77}, "bottom": {"ionisation_energy": 7.83, "electron_affinity": 4.78}, "gap": 3.05}, "one-shot HSE06": {"top": {"ionisation_energy": 8.49, "electron_affinity": 3.89}, "bottom": {"ionisation_energy": 8.5, "electron_affinity": 3.91}, "gap": 4.59}}, "change_in_the_crystal's_ionisation_energy_from_the_bare_film_as_the_faces'_mean": {"r²SCAN+rVV10": 0.33, "one-shot HSE06": 0.33, "methods_agree_on_the_sign": "yes"}}, "r²SCAN+rVV10_structure": {"about": "Coordinations are Hoppe's effective ones, with their weighted bond lengths. An anion's charge is Bader's, with its hydrogens'. A face's anions are those down to 1.2 Å under its outer layer of cations.", "space_group_within_0.05_A": "P2_1/c", "its_cut_leaves_two_like_faces": true, "the_crystal": {"coordination": 5.6, "bond_A": 1.941, "bader_charge_e": 2.36, "anions": ["8 O on 3 cations at 1.97 Å, -1.18 e"]}, "layers_of_cations_from_the_top": {"coordination": [5.4, 5.6, 5.6, 5.4], "bond_A": [1.937, 1.941, 1.941, 1.937], "bader_charge_e": [2.35, 2.35, 2.35, 2.35]}, "spacings_between_them_A": [3.503, 3.5, 3.503], "their_changes_from_the_crystal's_percent": [0.1, 0.1, 0.1], "each_face's_anions_and_any_foreign_ones_inside": {"top": ["4 O on 3 cations at 1.97 Å, -1.18 e", "2 OH on 1 cation at 1.84 Å, -0.53 e", "2 OH on 2 cations at 2.04 Å, -0.62 e"], "bottom": ["4 O on 3 cations at 1.97 Å, -1.18 e", "2 OH on 1 cation at 1.84 Å, -0.53 e", "2 OH on 2 cations at 2.04 Å, -0.62 e"]}, "cell_A": [[4.885, 0.0, 0.0], [0.0, 7.126, 0.0], [0.0, 0.0, 29.0]], "fractional_positions": {"H": "0.6069 0.1580 0.7587; 0.8911 0.6580 0.7587; 0.5347 0.8733 0.7433; 0.9632 0.3733 0.7433; 0.0347 0.8914 0.2567; 0.4632 0.3914 0.2567; 0.3910 0.1067 0.2413; 0.1068 0.6067 0.2413", "O": "0.4307 0.0938 0.7573; 0.0673 0.5938 0.7573; 0.9216 0.2607 0.7244; 0.5763 0.7607 0.7244; 0.0764 0.8996 0.6961; 0.4215 0.3996 0.6961; 0.5844 0.0745 0.6674; 0.9136 0.5746 0.6674; 0.0808 0.2153 0.6392; 0.4172 0.7153 0.6392; 0.5788 0.3572 0.6023; 0.9191 0.8572 0.6023; 0.0796 0.4970 0.5738; 0.4183 0.9970 0.5738; 0.9178 0.1717 0.5468; 0.5802 0.6717 0.5468; 0.4181 0.3117 0.5185; 0.0799 0.8117 0.5185; 0.9182 0.4529 0.4815; 0.5799 0.9530 0.4815; 0.4179 0.5930 0.4531; 0.0802 0.0930 0.4531; 0.9183 0.7677 0.4262; 0.5798 0.2677 0.4262; 0.4191 0.9075 0.3977; 0.0790 0.4075 0.3977; 0.9172 0.0493 0.3608; 0.5808 0.5493 0.3607; 0.4136 0.1901 0.3326; 0.0844 0.6901 0.3326; 0.5764 0.8651 0.3039; 0.9215 0.3651 0.3038; 0.0763 0.0040 0.2756; 0.4216 0.5040 0.2756; 0.5671 0.1709 0.2427; 0.9307 0.6709 0.2427", "Ti": "0.2471 0.1300 0.7026; 0.2509 0.6300 0.7026; 0.7480 0.3416 0.6597; 0.7499 0.8416 0.6597; 0.2481 0.2295 0.5816; 0.2498 0.7295 0.5816; 0.7487 0.9387 0.5391; 0.7494 0.4387 0.5391; 0.2487 0.8260 0.4609; 0.2494 0.3260 0.4609; 0.7498 0.0352 0.4184; 0.7482 0.5352 0.4184; 0.2499 0.9231 0.3403; 0.2481 0.4231 0.3403; 0.7509 0.1347 0.2974; 0.7470 0.6347 0.2974"}}, "run_times": ["a crystal's r²SCAN+rVV10 relaxation in VASP, with steps from PET-MAD (12 atoms): 394 s on 16 vCPUs (AMD EPYC).", "a search of the faces with the learned potential PET-MAD, 7 runs (48 to 60 atoms): 140 to 434 s each on 16 vCPUs (AMD EPYC, Intel Xeon).", "a film's r²SCAN+rVV10 relaxation in VASP, with steps from PET-MAD, 4 runs (48 to 60 atoms): 607 to 1,236 s each on 16 vCPUs (AMD EPYC, Intel Xeon).", "relaxations with the learned potential PET-MAD, 3 runs (48 to 60 atoms): 16 to 31 s each on 8 vCPUs (AMD EPYC).", "a film's single points in VASP, in r²SCAN+rVV10, r²SCAN, PBEsol and the LDA, with Bader's charges by critic2, 2 runs (48 to 60 atoms): 992 to 1,131 s each on 16 vCPUs (AMD EPYC).", "a film's one-shot HSE06 single point in VASP, after one in r²SCAN+rVV10, 2 runs (48 to 60 atoms): 1,323 to 2,785 s each on 16 vCPUs (AMD EPYC).", "a crystal's single points in VASP, in r²SCAN+rVV10, r²SCAN, PBEsol and the LDA, with Bader's charges by critic2, 2 runs (6 to 12 atoms): 170 to 214 s each on 8 vCPUs (AMD EPYC).", "a crystal's one-shot HSE06 single point in VASP, after one in r²SCAN+rVV10, 2 runs (12 atoms): 201 to 297 s each on 16 vCPUs (AMD EPYC, Intel Xeon).", "a crystal's single points in VASP, in r²SCAN+rVV10, r²SCAN, PBEsol and the LDA, with Bader's charges by critic2 (12 atoms): 270 s on 16 vCPUs (AMD EPYC).", "a crystal's r²SCAN+rVV10 relaxation in VASP, with steps from PET-MAD (6 atoms): 218 s on 8 vCPUs (AMD EPYC).", "a crystal's one-shot HSE06 single point in VASP, after one in r²SCAN+rVV10 (6 atoms): 351 s on 8 vCPUs (AMD EPYC).", "a molecule's r²SCAN+rVV10 relaxation in VASP, and its single points in the other functionals (3 atoms): 457 s on 16 vCPUs (AMD EPYC)."]}